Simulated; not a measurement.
{"series": "Mo in the voids of amorphous Ti–Si–N with 43 to 50% N", "what_changes": "the share of Si", "about": "These values are gathered from the members' own records, and the series may have further members that aren't given here. A pair of members is compared in the methods that have both. The methods disagree on it if two put it in opposite orders, each by more than any stated margin, and it's otherwise too close to tell if one is within that margin. Signs are counted likewise. A percentage is null where the mean size is within the margin. Agreement between methods doesn't show that they're right.", "quantities": [{"quantity": "the mean solution energy of an extra atom that was put into a void, against its element, in eV", "methods_and_checks": ["Plane-wave PAW DFT, on paths that a learned potential proposed, in cells of 100 to 120 atoms that learned potentials quenched. The other methods are single points on them, and PBEsol's and RPBE's are scaled to their own volumes. This missed its check. It rests on three loose measurements of Cu's activation energy, with a mark of 25% on average. The last probably includes the energy of solution, and our mean top over the element is 58% under it. We found no value that we could use for amorphous Ta–N, Ta–Si–N, Ti–Si–N, W–N or a carbide. In 32 scored cases in metallic glasses the same barrier was on average 53% off, and too low in all. So these single hops' barriers and rates shouldn't be taken for those of long-range diffusion. No solution energy was checked. Sites differ, so in nitrides and carbides a case's mean solution energy has a standard error of about 0.24 eV (34% of its typical size), and its mean barrier one of 0.23 eV (18%). In other hosts those are 0.16 eV (26%) and 0.18 eV (16%)."], "members": [{"member": "amorphous TiN", "note": "Its record has doubts on 2 of 4 places.", "PBEsol": 0.59, "RPBE": 1.13}, {"member": "amorphous Ti₄₂Si₈N₅₀", "r²SCAN": 0.71, "PBEsol": 0.23, "RPBE": 0.79}, {"member": "amorphous Ti₃₅Si₂₂N₄₃"}]}, {"quantity": "the mean barrier of the lowest single hop that was found from where it came to rest, in eV", "methods_and_checks": ["Plane-wave PAW DFT, on paths that a learned potential proposed, in cells of 100 to 120 atoms that learned potentials quenched. The other methods are single points on them, and PBEsol's and RPBE's are scaled to their own volumes. This missed its check. It rests on three loose measurements of Cu's activation energy, with a mark of 25% on average. The last probably includes the energy of solution, and our mean top over the element is 58% under it. We found no value that we could use for amorphous Ta–N, Ta–Si–N, Ti–Si–N, W–N or a carbide. In 32 scored cases in metallic glasses the same barrier was on average 53% off, and too low in all. So these single hops' barriers and rates shouldn't be taken for those of long-range diffusion. No solution energy was checked. Sites differ, so in nitrides and carbides a case's mean solution energy has a standard error of about 0.24 eV (34% of its typical size), and its mean barrier one of 0.23 eV (18%). In other hosts those are 0.16 eV (26%) and 0.18 eV (16%)."], "members": [{"member": "amorphous TiN", "note": "Its record has doubts on 2 of 4 places.", "r²SCAN": 2.09, "PBEsol": 2.1, "RPBE": 1.91}, {"member": "amorphous Ti₄₂Si₈N₅₀", "r²SCAN": 1.64, "PBEsol": 1.5, "RPBE": 1.57}, {"member": "amorphous Ti₃₅Si₂₂N₄₃"}]}, {"quantity": "the mean energy at that hop's top, against the guest's element, in eV", "methods_and_checks": ["Plane-wave PAW DFT, on paths that a learned potential proposed, in cells of 100 to 120 atoms that learned potentials quenched. The other methods are single points on them, and PBEsol's and RPBE's are scaled to their own volumes. This missed its check. It rests on three loose measurements of Cu's activation energy, with a mark of 25% on average. The last probably includes the energy of solution, and our mean top over the element is 58% under it. We found no value that we could use for amorphous Ta–N, Ta–Si–N, Ti–Si–N, W–N or a carbide. In 32 scored cases in metallic glasses the same barrier was on average 53% off, and too low in all. So these single hops' barriers and rates shouldn't be taken for those of long-range diffusion. No solution energy was checked. Sites differ, so in nitrides and carbides a case's mean solution energy has a standard error of about 0.24 eV (34% of its typical size), and its mean barrier one of 0.23 eV (18%). In other hosts those are 0.16 eV (26%) and 0.18 eV (16%)."], "members": [{"member": "amorphous TiN", "note": "Its record has doubts on 2 of 4 places.", "r²SCAN": 3.2, "PBEsol": 2.69, "RPBE": 3.05}, {"member": "amorphous Ti₄₂Si₈N₅₀", "r²SCAN": 2.34, "PBEsol": 1.73, "RPBE": 2.36}, {"member": "amorphous Ti₃₅Si₂₂N₄₃"}]}]}